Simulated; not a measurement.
{"formula": "In2Hf3Se6", "space_group": "C2/m", "property": "relaxed structure and formation energy", "method": {"name": "r²SCAN+rVV10", "program": "dft"}, "notes": ["A learned potential took the relaxation's first steps, and DFT finished it. No distortion of lower symmetry was looked for, except any that an order of spins or orbitals brings, so the crystal may be unstable against one.", "The values with spin–orbit coupling rest on a further run, with no atom moved. All the others leave it out.", "The hull is built from a list of measured and predicted phases of these elements, in the same method. Most of those were relaxed by a learned potential and then loosely by DFT, which in a few left the potential's cell as it was.", "In our tests the cohesive energies of 22 transition metals missed by 0.4 eV per atom on average, and a compound carries its elements' errors in proportion.", "The states at the Fermi level are averaged over about 0.1 eV.", "A label such as Hf1 counts that element's sites, in the structure's order.", "The formation energy is relative to fcc In, hcp Hf and trigonal Se.", "Our list of phases has no other structure of this formula, so none was compared."], "values": {"formation_energy_eV_per_atom": -1.16, "energy_above_hull_meV_per_atom": 105, "cohesive_energy_eV_per_atom": 4.94, "band_gap_eV": 0.0, "states_at_fermi_level_per_eV_per_atom": 0.35, "unenhanced_sommerfeld_coefficient_mJ_per_K2_per_mol_of_atoms": 0.82, "density_g_per_cm3": 7.24, "volume_Å3_per_atom": 25.82, "magnetic_order": "none", "formation_energy_with_spin_orbit_eV_per_atom": -1.154, "band_gap_with_spin_orbit_eV": 0.0, "states_at_fermi_level_with_spin_orbit_per_eV_per_atom": 0.36, "dimensions_of_bonding": 3, "is_polar": false, "nearest_neighbours_Å": {"Hf–Se": 2.68, "In–Se": 3.18}, "neighbours": {"In": "6 Se at 3.18 Å and 3 In (1 at 3.71 and 2 at 3.72 Å)", "Hf1": "6 Se at 2.68 Å [HfSe₆ octahedron]", "Hf2": "6 Se (2 at 2.68 and 4 at 2.69 Å) [HfSe₆ octahedron]", "Se1": "3 Hf (1 at 2.68 and 2 at 2.69 Å) and 2 In at 3.18 Å", "Se2": "3 Hf (2 at 2.68 and 1 at 2.69 Å) and 2 In at 3.18 Å"}, "shortest_distances_of_other_pairs_Å": {"Hf–Hf": 3.69}, "lowest_mixture_of_other_formulas": [{"formula": "HfSe2", "space_group": "P-3m1", "share_of_atoms": 0.818, "formation_energy_eV_per_atom": -1.545, "structure_is_from": "the Materials Project"}, {"formula": "In", "share_of_atoms": 0.182}], "energy_above_that_mixture_meV_per_atom": 105}, "structure": {"cell": {"a": 6.434, "b": 11.145, "c": 8.211, "beta": 105.26}, "sites": [["In", "4g", 0, 0.1663, 0], ["Hf", "2c", 0, 0, 0.5], ["Hf", "4h", 0, 0.3315, 0.5], ["Se", "4i", 0.2659, 0, 0.2972], ["Se", "8j", 0.2356, 0.1663, 0.7043]], "relaxed_in": "r²SCAN+rVV10", "before_relaxation": {"source": "a calculated one from the Alexandria database", "space_group": "C2/m", "cell": {"a": 6.467, "b": 11.207, "c": 8.403, "beta": 105.02}, "sites": [["In", "4g", 0, 0.1662, 0], ["Hf", "2c", 0, 0, 0.5], ["Hf", "4h", 0, 0.3316, 0.5], ["Se", "4i", 0.266, 0, 0.3002], ["Se", "8j", 0.2342, 0.1667, 0.7011]]}}, "notes_on_the_results": {"notes": ["Through its 6 Se, In shares edges with 3 In and 6 Hf, and corners with 6 Hf. Through its 6 Se, each Hf shares edges with 4 In and 6 Hf, and corners with 4 In.", "No lower state came from starting with parallel or opposed spins."], "on_the_method": {"known_error": "On compounds with a large volume per atom in our tests, it missed measured formation enthalpies by 0.06 eV per atom and volumes by 1.7% on average. Its competing phases and elements may have used any of our builds. Put on one zero, their energies agreed within 0.13 meV per atom in nine of ten, but about one magnetic run in fifty ended in another state."}}, "run_times": {"relaxation_and_ground_state": ["The learned potential PET-MAD, first guess at the structure, which DFT may not use (11 atoms): 10 s on 4 vCPUs (AMD EPYC).", "r²SCAN+rVV10 single point, 2 runs (11 atoms): 24 s (120 k-points, light settings) and 45 s (30 k-points, spin-polarised) on 4 vCPUs (Intel Xeon).", "r²SCAN+rVV10 single point, 10 runs (light settings): from 8 s (11 atoms, 120 k-points, spin-polarised) to 34 s (22 atoms, 72 k-points, spin-polarised) on 16 vCPUs, summing to 3.2 min.", "r²SCAN+rVV10 relaxation, 2 runs (11 atoms): 17 s (360 k-points, 4 steps) and 59 s (144 k-points, 7 steps) on 16 vCPUs.", "r²SCAN+rVV10 single point with band energies (11 atoms, 180 k-points, bands at 227 k-points): 26 s on 16 vCPUs (Intel Xeon).", "r²SCAN+rVV10 single point with density of states (11 atoms, 80 k-points, 640-point k-mesh for the density of states): 22 s on 16 vCPUs (Intel Xeon).", "r²SCAN+rVV10+SOC single point with density of states (11 atoms, 80 k-points, 640-point k-mesh for the density of states): 82 s on 16 vCPUs (Intel Xeon).", "Together these used 1.9 vCPU-hours."]}}